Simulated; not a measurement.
{"formula": "CsRb2Ca2Cl7", "space_group": "I4/mmm", "property": "relaxed structure and formation energy", "method": {"name": "r²SCAN+rVV10", "program": "dft"}, "notes": ["A learned potential took the relaxation's first steps, and DFT finished it. No distortion of lower symmetry was looked for, except any that an order of spins or orbitals brings, so the crystal may be unstable against one.", "The hull is built from a list of measured and predicted phases of these elements, in the same method. Most of those were relaxed by a learned potential and then loosely by DFT, which in a few left the potential's cell as it was.", "A label such as Cl1 counts that element's sites, in the structure's order.", "The formation energy is relative to bcc Cs, bcc Rb, fcc Ca and Cl₂ molecules.", "Our list of phases has no other structure of this formula, so none was compared.", "The gap of a halide in r²SCAN+rVV10 is typically 25 to 35% too narrow, by our tests."], "structure": {"cell": {"a": 5.328, "c": 26.97}, "sites": [["Cs", "2a", 0, 0, 0], ["Rb", "4e", 0, 0, 0.1823], ["Ca", "4e", 0, 0, 0.3991], ["Cl", "2b", 0, 0, 0.5], ["Cl", "4e", 0, 0, 0.3004], ["Cl", "8g", 0, 0.5, 0.0981]], "relaxed_in": "r²SCAN+rVV10", "before_relaxation": {"source": "a calculated one from the Alexandria database", "space_group": "I4/mmm", "cell": {"a": 5.437, "c": 27.469}, "sites": [["Cs", "2a", 0, 0, 0], ["Rb", "4e", 0, 0, 0.1835], ["Ca", "4e", 0, 0, 0.3991], ["Cl", "2b", 0, 0, 0.5], ["Cl", "4e", 0, 0, 0.3013], ["Cl", "8g", 0, 0.5, 0.0988]]}}, "values": {"formation_energy_eV_per_atom": -2.593, "energy_above_hull_meV_per_atom": 13, "cohesive_energy_eV_per_atom": 3.93, "band_gap_eV": 5.71, "gap_is_direct": false, "least_direct_gap_eV": 5.86, "density_g_per_cm3": 2.74, "volume_Å3_per_atom": 31.91, "magnetic_order": "none", "dimensions_of_bonding": 3, "is_polar": false, "nearest_neighbours_Å": {"Ca–Cl": 2.66, "Rb–Cl": 3.18, "Cs–Cl": 3.75}, "neighbours": {"Cs": "12 Cl (8 at 3.75 and 4 at 3.77 Å) [CsCl₁₂ cuboctahedron]", "Rb": "9 Cl (1 at 3.18, 4 at 3.50 and 4 at 3.80 Å)", "Ca": "6 Cl (1 at 2.66, 4 at 2.67 and 1 at 2.72 Å) [CaCl₆ octahedron]", "Cl1": "2 Ca at 2.72 Å (180° apart) and 4 Cs at 3.77 Å", "Cl2": "1 Ca at 2.66 Å and 5 Rb (1 at 3.18 and 4 at 3.80 Å)", "Cl3": "2 Ca at 2.67 Å (177° apart), 2 Rb at 3.50 Å and 2 Cs at 3.75 Å"}, "lowest_mixture_of_other_formulas": [{"formula": "CsCaCl3", "space_group": "Pm-3m", "share_of_atoms": 0.417, "formation_energy_eV_per_atom": -2.691, "structure_is_from": "the Materials Project"}, {"formula": "Rb4CaCl6", "space_group": "R-3c", "share_of_atoms": 0.306, "formation_energy_eV_per_atom": -2.455, "structure_is_from": "Alexandria"}, {"formula": "RbCaCl3", "space_group": "Pnma", "share_of_atoms": 0.278, "formation_energy_eV_per_atom": -2.646, "structure_is_from": "Alexandria"}], "energy_above_that_mixture_meV_per_atom": 13}, "notes_on_the_results": {"notes": ["Through its 6 Cl, Ca shares corners with 5 Ca (Ca–Cl–Ca 177 to 180°). That count leaves out Cs and Rb.", "No moments survive from a start with parallel spins.", "The band gap is indirect, from the zone-boundary point k = (0.5, 0.5, 0) to Γ. The least direct gap lies at Γ. Here k is in the reciprocal axes of the conventional cell."], "on_the_method": {"known_error": "On compounds with a large volume per atom in our tests, it missed measured formation enthalpies by 0.06 eV per atom and volumes by 1.7% on average. Its competing phases and elements may have used any of our builds. Put on one zero, their energies agreed within 0.13 meV per atom in nine of ten, but about one magnetic run in fifty ended in another state."}}, "run_times": {"relaxation_and_ground_state": ["The learned potential PET-MAD, first guess at the structure, which DFT may not use (12 atoms): 13 s on 4 vCPUs (AMD EPYC).", "r²SCAN+rVV10 single point, 2 runs (12 atoms): 10 s (25 k-points, spin-polarised) and 21 s (100 k-points) on 4 vCPUs (Intel Xeon).", "r²SCAN+rVV10 relaxation (12 atoms, 25 k-points, 5 steps): 21 s on 4 vCPUs (Intel Xeon).", "r²SCAN+rVV10 single point with band energies, 2 runs (12 atoms, 25 k-points): 13 s (bands at 7 k-points) and 24 s (bands at 30 k-points) on 4 vCPUs (Intel Xeon).", "Together these used 6.8 vCPU-minutes."]}}